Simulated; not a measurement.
{"formula": "CaLaAl3O7", "space_group": "Cmm2", "property": "surface energy and band edges", "of": {"face": "(1 1 1)", "terminations": ["O, with AlO at 0.45 Å beneath it as cut", "O, with AlO at 0.41 Å beneath it as cut"]}, "method": {"name": "r²SCAN on a slab", "program": "dft"}, "notes": ["The cut isn't flat, but goes round some atoms.", "The cut breaks 9.6 Ca–O (2.42 to 2.96 Å), 9.6 La–O (2.43 to 2.84 Å) and 2.7 Al–O (1.76 Å) bonds per nm², for the two new faces together.", "The slab's two sides differ, so its energy and stress are their means, and any pair of numbers is in the order of the terminations.", "The slab is bare and stoichiometric. A learned potential (PET-OMat) chose its cut.", "The remaining notes are on the crystal's structure and ground state.", "The gap in r²SCAN is typically 20 to 30% too narrow, by our tests."], "caution": "Some of these results are doubtful; see the notes after them.", "structure": {"cell": {"a": 10.894, "b": 11.169, "c": 5.151}, "sites": [["Ca", "4d", 0.1588, 0, 0], ["La", "4e", 0, 0.3353, 0.0237], ["Al", "4c", 0.25, 0.25, 0.5251], ["Al", "4d", 0.3523, 0, 0.5559], ["Al", "4e", 0, 0.1396, 0.4767], ["O", "2a", 0, 0, 0.3288], ["O", "2b", 0, 0.5, 0.6917], ["O", "4d", 0.3586, 0, 0.2191], ["O", "4e", 0, 0.1406, 0.813], ["O", "8f", 0.1238, 0.2151, 0.3284], ["O", "8f", 0.2126, 0.3755, 0.7154]], "relaxed_in": "r²SCAN", "starting_structure": "a calculated one from the Alexandria database", "slab": {"atoms": 120, "thickness_A": 21.5, "surface_cell": {"a": 7.8, "b": 9.35, "gamma": 88.8}}}, "values": {"mean_surface_energy_J_per_m2": null, "ionisation_energy_eV": null, "electron_affinity_eV": null}, "ground_state": {"method": "r²SCAN", "program": "dft", "energy_above_hull_meV_per_atom": 13, "magnetic_order": "none"}, "notes_on_the_results": {"notes": ["Those differ slightly, which adds to the error of any difference between the runs, and can by itself fail a check.", "As cut, the slab has an electric field inside, from a polar cut or from charge that passes between its sides, and it wasn't relaxed. Another termination of this face needn't have one. Such a field tilts a slab's levels, and makes its energy depend on its thickness. So its figures are unreliable, and none is given as a value."], "on_the_method": {"known_error": "None applies, since it gives no value."}}, "run_times": {"this_property": ["The learned potential PET-OMat, first guess at the structure, which DFT may not use (24 atoms): 12 s on 4 vCPUs (AMD EPYC).", "The learned potential PET-OMat, screening and relaxations of candidate slabs, 6 runs (at most 128 atoms): from 1.8 min (1 face) to 14 min (14 faces) on 16 vCPUs, summing to 34 min.", "r²SCAN single point, 24 runs: from 11 s (48 atoms, 32 k-points) to 6.5 min (144 atoms, 44 k-points, cell with vacuum) on 16 vCPUs, summing to 32 min.", "r²SCAN single point, 6 runs: from 16 s (24 atoms, 45 k-points) to 50 s (48 atoms, 20 k-points) on 4 vCPUs (Intel Xeon), summing to 3.0 min.", "r²SCAN relaxation in a fixed cell, 6 runs (cell with vacuum): from 19 s (48 atoms, 8 k-points, 6 steps) to 2.9 min (144 atoms, 4 k-points, 7 steps) on 16 vCPUs, summing to 6.5 min.", "r²SCAN single point with band energies, 3 runs (cell with vacuum): from 37 s (72 atoms, 8 k-points, bands at 18 k-points) to 4.2 min (144 atoms, 4 k-points, bands at 12 k-points) on 16 vCPUs, summing to 6.2 min.", "r²SCAN single point with band energies, 2 runs (24 atoms, bands at 1 k-point): 13 s (16 k-points) and 22 s (36 k-points) on 4 vCPUs (Intel Xeon).", "HSE06 single point with band energies (24 atoms, 16 k-points, bands at 1 k-point): 24 s on 16 vCPUs (AMD EPYC).", "HSE06 single point (96 atoms, 4 k-points, cell with vacuum): 2.8 min on 16 vCPUs (AMD EPYC).", "r²SCAN single point, 2 runs (72 atoms, cell with vacuum): 73 s (9 k-points) and 8.3 min (49 k-points) on 16 vCPUs.", "Together these used 25 vCPU-hours.", "These runs were for 8 cuts of its faces together."]}}